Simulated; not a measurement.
{"formula": "Ba3Pd2In4", "space_group": "C2/m", "property": "relaxed structure and formation energy", "method": {"name": "r²SCAN", "program": "dft", "known_error": "On alloys and other crystals with few anions or none in our tests, it missed measured formation enthalpies by 0.05 eV per atom and volumes by 1.5% on average. Its competing phases and elements may have used any of our builds. Put on one zero, their energies agreed within 0.13 meV per atom in nine of ten, but about one magnetic run in fifty ended in another state."}, "notes": ["A learned potential took the relaxation's first steps, and DFT finished it. No distortion of lower symmetry was looked for, except any that an order of spins or orbitals brings, so the crystal may be unstable against one.", "The hull is built from a list of measured and predicted phases of these elements, in the same method. Most of those were relaxed by a learned potential and then loosely by DFT, which in a few left the potential's cell as it was.", "In our tests the cohesive energies of 22 transition metals missed by 0.4 eV per atom on average, and a compound carries its elements' errors in proportion.", "The states at the Fermi level are averaged over about 0.1 eV.", "A label such as Ba1 counts that element's sites, in the structure's order.", "The formation energy is relative to bcc Ba, fcc Pd (ferromagnetic in r²SCAN, unlike the real metal; the moments lower that metal by about 10 meV per Pd atom) and tetragonal In.", "Our list of phases has no other structure of this formula, so none was compared."], "structure": {"cell": {"a": 12.431, "b": 4.924, "c": 9.832, "beta": 113.08}, "sites": [["Ba", "2a", 0, 0, 0], ["Ba", "4i", 0.3944, 0, 0.6383], ["Pd", "4i", 0.306, 0, 0.2283], ["In", "4i", 0.1047, 0, 0.6399], ["In", "4i", 0.2883, 0, 0.9372]], "relaxed_in": "r²SCAN", "before_relaxation": {"source": "a calculated one from the Alexandria database", "space_group": "C2/m", "cell": {"a": 12.588, "b": 4.923, "c": 9.717, "beta": 110.27}, "sites": [["Ba", "2a", 0, 0, 0], ["Ba", "4i", 0.3881, 0, 0.6288], ["Pd", "4i", 0.3055, 0, 0.2301], ["In", "4i", 0.1006, 0, 0.6498], ["In", "4i", 0.2916, 0, 0.9356]]}}, "values": {"formation_energy_eV_per_atom": -0.564, "energy_above_hull_meV_per_atom": 112, "cohesive_energy_eV_per_atom": 3.22, "band_gap_eV": 0.0, "states_at_fermi_level_per_eV_per_atom": 0.65, "unenhanced_sommerfeld_coefficient_mJ_per_K2_per_mol_of_atoms": 1.52, "density_g_per_cm3": 6.5, "volume_Å3_per_atom": 30.76, "magnetic_order": "none", "dimensions_of_bonding": 3, "is_polar": false, "nearest_neighbours_Å": {"Pd–In": 2.78, "Ba–Pd": 3.43, "Ba–In": 3.48}, "neighbours": {"Ba1": "8 In (4 at 3.48, 2 at 3.87 and 2 at 4.22 Å), 2 Pd at 3.58 Å and 4 Ba at 4.10 Å", "Ba2": "4 Pd (1 at 3.43, 1 at 3.74 and 2 at 4.07 Å), 6 In at 3.59 to 3.68 Å and 4 Ba (2 at 4.10 and 2 at 4.32 Å)", "Pd": "5 In (1 at 2.78, 2 at 2.80 and 2 at 2.93 Å) and 5 Ba at 3.43 to 4.07 Å", "In1": "2 Pd at 2.80 Å, 2 In at 2.92 and 2.95 Å and 6 Ba (5 at 3.59 to 3.68 and 1 at 4.22 Å)", "In2": "3 Pd (1 at 2.78 and 2 at 2.93 Å), 3 In (1 at 2.92 and 2 at 3.07 Å) and 4 Ba (2 at 3.48, 1 at 3.66 and 1 at 3.87 Å)"}, "lowest_mixture_of_other_formulas": [{"formula": "BaPdIn", "space_group": "C2/m", "share_of_atoms": 0.667, "formation_energy_eV_per_atom": -0.687, "structure_is_from": "Alexandria"}, {"formula": "BaIn2", "space_group": "Imma", "share_of_atoms": 0.333, "formation_energy_eV_per_atom": -0.655, "structure_is_from": "the Materials Project"}], "energy_above_that_mixture_meV_per_atom": 112}, "notes_on_the_results": {"notes": ["No moments survive from a start with parallel spins."]}, "run_times": {"relaxation_and_ground_state": ["The learned potential PET-MAD, first guess at the structure, which DFT may not use (9 atoms): 9 s on 4 vCPUs (AMD EPYC).", "r²SCAN single point, 2 runs (9 atoms): 11 s (120 k-points, light settings) and 29 s (36 k-points, spin-polarised) on 4 vCPUs (Intel Xeon).", "r²SCAN single point, 2 runs (9 atoms): 8 s (375 k-points) and 16 s (120 k-points, spin-polarised, light settings) on 16 vCPUs.", "r²SCAN relaxation (9 atoms, 144 k-points, 9 steps): 15 s on 16 vCPUs (AMD EPYC).", "r²SCAN single point with band energies (9 atoms, 192 k-points, bands at 252 k-points): 15 s on 16 vCPUs (AMD EPYC).", "Together these used 18 vCPU-minutes."]}}